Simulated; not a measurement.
{"material": "P4₂/mnm IrO₂(100) on Fm-3m Cu(110)", "family": "joints between two conductors", "design": {"substrate": "Cu", "film": "IrO2", "fit": 1}, "method": "One abrupt interface between two stoichiometric slabs in vacuum, at 0 K, with the film strained to the substrate. Each crystal was relaxed beforehand in r²SCAN+rVV10 in VASP. The learned potential PET-MAD ranked its faces and endings, and with D3 chose the arrangement, and but for a ferromagnet set the film's thinning and inner displacements and each slab's far face, which DFT holds as they are. r²SCAN+rVV10 in our DFT code (PAW, 480 eV, dipole correction) relaxed up to 6 Å on each side of the interface, and the same atoms of each slab alone, for up to three pairs of endings. The values are those of the pair with the highest work of separation less what its two cuts cost in the potential.", "check_against_measurements": {"summary": "The works were compared with published values for 30 pairs. The 6 pairs of solid elements, whose values rest on estimated surface energies, were 0.27 J/m² off (root mean square), but the 24 of a metal on a carbide, nitride or boride, mostly measured as liquid drops and then raised by 28% (the median by which the solid metals' calculated surface energies exceed their liquids' measured surface tensions), were 1.3 J/m² too high on average, and their differences hardly beat predicting none (1.15 against 1.26 J/m²). The work functions of 41 faces, nearly all of elements, were 0.31 eV off, and 0.11 eV too low on average. Works between other compounds, and the distance, are unchecked. About a fifth of the library was added after this comparison: most of its magnets, ordered alloys and semimetals, every crystal of over 24 atoms, and those with Pr, Nd or a noble gas.", "properties": {"work of separation": {"bar": "missed, with an error in a change of 1.18 J/m², against a bar of 0.45 and 1.44 for predicting no change", "least_change_taken_as_resolved": "1.45 J/m²"}, "contact potential": {"bar": "missed, with an error in a change of 0.41 eV, against a bar of 0.30 and 0.82 for predicting no change", "least_change_taken_as_resolved": "0.45 eV"}}}, "warnings": ["Nothing tests whether the two crystals would react, or whether this interface could be grown. Other faces, endings or oxygen contents can give very different values."], "substrate": {"formula": "Cu", "space_group": "Fm-3m", "lattice_lengths_A": [3.569, 3.569, 3.569], "face": "(110)", "cells_in_the_ending": 1, "outer_planes_before_relaxing": "Cu, Cu at 1.3 Å, Cu at 2.5 Å", "bare_work_function_eV": 4.54}, "film": {"formula": "IrO2", "space_group": "P4_2/mnm", "lattice_lengths_A": [4.47, 4.47, 3.159], "face": "(100)", "cells_in_the_ending": 1, "outer_planes_before_relaxing": "O, Ir at 0.9 Å, O at 1.7 Å, O at 2.2 Å", "bare_work_function_eV": 6.1}, "fit": "2 cells of IrO₂(100) on 3 of Cu(110), with [010] along [1-1-2], in 27.0 Å² and 66 atoms; the film is strained by −2.1% and −2.2% in the plane and +2.9% along its normal", "values": {"work_of_separation_J_per_m2": 2.41, "shortest_distance_across_A": 1.92, "contact_potential_eV": 1.56}, "standard_errors": {}, "definitions": {"work_of_separation_J_per_m2": "The energy to part the interface into two relaxed slabs, with the film still strained.", "shortest_distance_across_A": "The shortest distance between an atom of the substrate and one of the film.", "contact_potential_eV": "The film's work function less the substrate's, on the bare faces that join."}, "search": ["the learned potential PET-MAD, with D3's dispersion, relaxed 32 placings, and has a work of separation of 2.25 J/m² for this one", "IrO₂ ends, before relaxing and in one cell of its face, in O, Ir at 0.9 Å, O at 1.7 Å, O at 2.2 Å"], "other_endings": [], "bonding": "shortest distance across 1.92 Å (O–Cu, the film's atom first); contacts within 1.17 times their covalent radii and 0.7 Å of both atoms' shortest: O–Cu 11.1 per nm² at 1.92–2.03 Å, Ir–Cu 7.4 per nm² at 2.57–2.63 Å", "structure": {"cell_A": [[2.524, 3.569, 0.0], [-5.048, 3.569, 0.0], [0.0, 0.0, 40.32]], "symbols": "Cu Cu Cu Cu Cu Cu Cu Cu Cu Cu Cu Cu Cu Cu Cu Cu Cu Cu Cu Cu Cu Cu Cu Cu Cu Cu Cu Cu Cu Cu O Ir O O Ir O O Ir O O Ir O O Ir O O Ir O O Ir O O Ir O O Ir O O Ir O O Ir O O Ir O", "substrate_atoms": 30, "positions_from_the_learned_potential_A": [[-1.26, 5.35, 7.24], [-2.52, 3.57, 8.38], [-1.26, 5.35, 9.67], [-2.52, 3.57, 10.91], [-1.26, 5.35, 12.15], [-2.52, 3.57, 13.41], [-1.26, 5.36, 14.64], [-2.51, 3.59, 15.96], [-1.29, 5.42, 17.11], [-2.62, 3.35, 18.64], [-3.78, 5.35, 7.24], [-5.04, 3.57, 8.38], [-3.78, 5.35, 9.67], [-5.05, 3.57, 10.91], [-3.79, 5.35, 12.15], [2.52, 3.57, 13.4], [-3.78, 5.34, 14.65], [2.49, 3.56, 15.89], [-3.82, 5.29, 17.18], [2.49, 3.56, 18.38], [-1.26, 1.78, 7.24], [0.0, 3.57, 8.38], [-1.26, 1.78, 9.67], [0.0, 3.57, 10.91], [-1.26, 1.78, 12.15], [0.0, 3.57, 13.38], [-1.27, 1.79, 14.61], [-0.0, 3.56, 15.82], [-1.26, 1.78, 17.12], [-0.07, 3.64, 18.17], [-0.77, 1.75, 33.08], [-1.73, 3.08, 32.05], [0.08, 2.96, 31.19], [-2.42, 2.1, 30.55], [0.83, 4.01, 29.74], [-0.95, 4.17, 28.87], [-0.95, 1.5, 28.28], [-1.7, 3.11, 27.42], [0.06, 2.93, 26.55], [-2.46, 2.03, 25.98], [0.82, 3.99, 25.11], [-0.96, 4.16, 24.27], [-0.96, 1.47, 23.65], [-1.7, 3.11, 22.8], [0.11, 2.99, 22.04], [-2.42, 2.08, 21.32], [0.82, 3.98, 20.53], [-1.1, 4.05, 19.75], [-3.3, 3.54, 33.08], [0.8, 1.3, 32.05], [-2.45, 4.74, 31.19], [0.11, 0.31, 30.55], [-1.7, 5.79, 29.74], [1.57, 2.38, 28.87], [-3.47, 3.28, 28.28], [0.82, 1.33, 27.42], [-2.46, 4.71, 26.55], [0.07, 0.25, 25.98], [-1.7, 5.78, 25.11], [1.57, 2.37, 24.27], [-3.49, 3.26, 23.65], [0.83, 1.32, 22.8], [-2.41, 4.78, 22.01], [0.12, 0.34, 21.28], [-1.66, 5.83, 20.45], [1.56, 2.33, 19.62]], "relaxed_positions_A": [[-1.26, 5.35, 7.24], [-2.52, 3.57, 8.38], [-1.26, 5.35, 9.67], [-2.52, 3.57, 10.91], [-1.26, 5.35, 12.15], [-2.53, 3.58, 13.41], [-1.27, 5.38, 14.66], [-2.52, 3.61, 15.97], [-1.33, 5.44, 17.14], [-2.63, 3.35, 18.67], [-3.78, 5.35, 7.24], [-5.04, 3.57, 8.38], [-3.78, 5.35, 9.67], [-5.05, 3.57, 10.91], [-3.79, 5.35, 12.15], [2.52, 3.57, 13.4], [-3.79, 5.35, 14.66], [2.48, 3.58, 15.9], [-3.84, 5.3, 17.21], [2.43, 3.59, 18.39], [-1.26, 1.78, 7.24], [0.0, 3.57, 8.38], [-1.26, 1.78, 9.67], [0.0, 3.57, 10.91], [-1.26, 1.78, 12.15], [-0.0, 3.57, 13.38], [-1.28, 1.8, 14.62], [-0.01, 3.58, 15.84], [-1.29, 1.81, 17.13], [-0.11, 3.68, 18.19], [-0.76, 1.71, 33.13], [-1.72, 3.04, 32.1], [0.09, 2.91, 31.24], [-2.41, 2.06, 30.6], [0.84, 3.97, 29.78], [-0.94, 4.13, 28.92], [-0.94, 1.45, 28.33], [-1.69, 3.07, 27.47], [0.08, 2.88, 26.6], [-2.45, 1.99, 26.03], [0.83, 3.95, 25.16], [-0.95, 4.12, 24.32], [-0.94, 1.43, 23.69], [-1.69, 3.07, 22.85], [0.14, 2.96, 22.11], [-2.4, 2.04, 21.37], [0.84, 3.95, 20.57], [-1.08, 3.99, 19.82], [-3.29, 3.49, 33.13], [0.81, 1.25, 32.1], [-2.44, 4.7, 31.24], [0.12, 0.27, 30.6], [-1.69, 5.75, 29.78], [1.58, 2.34, 28.92], [-3.46, 3.24, 28.33], [0.83, 1.28, 27.47], [-2.45, 4.67, 26.6], [0.08, 0.2, 26.03], [-1.69, 5.74, 25.16], [1.58, 2.33, 24.32], [-3.47, 3.22, 23.69], [0.85, 1.29, 22.85], [-2.39, 4.74, 22.07], [0.16, 0.33, 21.31], [-1.63, 5.81, 20.49], [1.62, 2.34, 19.65]], "largest_force_eV_per_A": 0.037}, "run_times": ["structure search with the learned potential PET-MAD and D3 (66 atoms): 104 s on 16 vCPUs (AMD EPYC).", "r²SCAN+rVV10 relaxation of a slab in our DFT code, 3 runs (30 to 66 atoms): 33 to 136 s each on 16 vCPUs (AMD EPYC).", "r²SCAN+rVV10 single point of a slab in our DFT code, 3 runs (30 to 66 atoms): 25 to 116 s each on 16 vCPUs (AMD EPYC)."]}